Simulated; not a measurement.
{"formula": "CsNaB2Cl8", "space_group": "P-3", "property": "relaxed structure and formation energy", "method": {"name": "r²SCAN+rVV10", "program": "dft"}, "notes": ["The hull is built from a list of measured and predicted phases of these elements, in the same method. Most of those were relaxed by a learned potential and then loosely by DFT, which in a few left the potential's cell as it was.", "A label such as Cl1 counts that element's sites, in the structure's order.", "The formation energy is relative to bcc Cs, bcc Na, α-rhombohedral B and Cl₂ molecules.", "Our list of phases has no other structure of this formula, so none was compared.", "The gap of a halide in r²SCAN+rVV10 is typically 25 to 35% too narrow, by our tests."], "structure": {"cell": {"a": 6.093, "c": 9.121}, "sites": [["Cs", "1a", 0, 0, 0], ["Na", "1b", 0, 0, 0.5], ["B", "2d", "1/3", "2/3", 0.2489], ["Cl", "2d", "1/3", "2/3", 0.0454], ["Cl", "6g", 0.0343, 0.3876, 0.315]], "relaxed_in": "r²SCAN+rVV10", "before_relaxation": {"source": "a calculated one from the Alexandria database", "space_group": "P-3", "cell": {"a": 6.25, "c": 10.006}, "sites": [["Cs", "1a", 0, 0, 0], ["Na", "1b", 0, 0, 0.5], ["B", "2d", "1/3", "2/3", 0.2592], ["Cl", "2d", "1/3", "2/3", 0.0722], ["Cl", "6g", 0.0472, 0.387, 0.3185]]}}, "values": {"formation_energy_eV_per_atom": -1.573, "energy_above_hull_meV_per_atom": 2, "cohesive_energy_eV_per_atom": 3.66, "band_gap_eV": 6.64, "gap_is_direct": false, "least_direct_gap_eV": 6.67, "density_g_per_cm3": 2.61, "volume_Å3_per_atom": 24.44, "magnetic_order": "none", "dimensions_of_bonding": 3, "is_polar": false, "nearest_neighbours_Å": {"B–Cl": 1.86, "Na–Cl": 2.82, "Cs–Cl": 3.54}, "neighbours": {"Cs": "12 Cl (6 at 3.54 and 6 at 3.66 Å) [CsCl₁₂ cuboctahedron]", "Na": "6 Cl at 2.82 Å [NaCl₆ octahedron]", "B": "4 Cl at 1.86 Å", "Cl1": "1 B at 1.86 Å and 3 Cs at 3.54 Å", "Cl2": "1 B at 1.86 Å, 1 Na at 2.82 Å and 1 Cs at 3.66 Å"}, "lowest_mixture_of_other_formulas": [{"formula": "CsBCl4", "space_group": "Pnma", "share_of_atoms": 0.5, "formation_energy_eV_per_atom": -1.653, "structure_is_by_analogy": true}, {"formula": "BCl3", "space_group": "P6_3/m", "share_of_atoms": 0.333, "formation_energy_eV_per_atom": -1.172, "structure_is_from": "the Materials Project"}, {"formula": "NaCl", "space_group": "Fm-3m", "share_of_atoms": 0.167, "formation_energy_eV_per_atom": -2.147, "structure_is_from": "the Materials Project"}], "energy_above_that_mixture_meV_per_atom": 2}, "notes_on_the_results": {"notes": ["DFT reaches this structure both by itself and after a learned potential has taken the relaxation's first steps. No distortion of lower symmetry was looked for, except any that an order of spins or orbitals brings, so the crystal may be unstable against one.", "Through its 6 Cl, Na shares corners with 6 B. Through its 4 Cl, B shares corners with 3 Na. That count leaves out Cs.", "No moments survive from a start with parallel spins.", "The band gap is indirect, from Γ to a point near k = (0.6, −0.23, 0.4). The least direct gap lies at Γ. Here k is in the reciprocal axes of the conventional cell."], "on_the_method": {"known_error": "On compounds with a large volume per atom in our tests, it missed measured formation enthalpies by 0.06 eV per atom and volumes by 1.7% on average. Its competing phases and elements may have used any of our builds. Put on one zero, their energies agreed within 0.13 meV per atom in nine of ten, but about one magnetic run in fifty ended in another state."}}, "run_times": {"relaxation_and_ground_state": ["The learned potential PET-MAD, first guess at the structure, which DFT may not use (12 atoms): 16 s on 4 vCPUs (Intel Xeon).", "r²SCAN+rVV10 single point, 3 runs (12 atoms): from 7 s (144 k-points) to 14 s (36 k-points, spin-polarised) on 4 vCPUs, summing to 29 s.", "r²SCAN+rVV10 relaxation, 2 runs (12 atoms, 6 steps): 4 s (36 k-points) and 7 s (32 k-points) on 16 vCPUs.", "r²SCAN+rVV10 relaxation (12 atoms, 24 k-points, 2 steps): 8 s on 4 vCPUs (Intel Xeon).", "r²SCAN+rVV10 single point with band energies (12 atoms, 36 k-points, bands at 38 k-points): 4 s on 16 vCPUs (AMD EPYC).", "r²SCAN+rVV10 single point with band energies, 3 runs (12 atoms, 36 k-points): from 5 s (bands at 15 k-points) to 9 s (bands at 18 k-points) on 4 vCPUs, summing to 19 s.", "Together these used 8.8 vCPU-minutes."]}}